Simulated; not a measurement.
{"formula": "Co4SnS8", "space_group": "F-43m", "property": "refractive index and optical absorption", "method": {"name": "r²SCAN by independent particles, moved to HSE06's gap, without excitons, local fields, phonons or spin–orbit coupling", "program": "dft", "known_error": "In our tests on 54 crystals with direct gaps over 1.2 eV, it missed the refractive index measured below the gap by 3% on average, while Abbe numbers were about a quarter too high, and absorption near the edge was often only half the measured."}, "notes": ["The onsets share the error of HSE06's gap. In our tests on eight compounds of Cr, Fe, Co or Ni without moments, HSE06's gap was always wider than the measured one, by 0.5 to 2.3 eV, about as much as it lay above plain r²SCAN's."], "caution": "Some of these results are doubtful; see the notes after them.", "structure": {"cell": {"a": 9.742}, "sites": [["Co", "16e", 0.3808, 0.3808, 0.3808], ["Sn", "4a", 0, 0, 0], ["S", "16e", 0.1429, 0.1429, 0.1429], ["S", "16e", 0.6075, 0.6075, 0.6075]], "relaxed_in": "r²SCAN", "starting_structure": "a calculated one from the Alexandria database"}, "values": {"refractive_index_at_long_wavelengths": 3.52, "electronic_permittivity": 12.4, "refractive_index_at_589_nm": 4.03, "abbe_number": null, "onset_of_direct_absorption_at_1_per_μm_eV": 1.45, "onset_above_band_gap_eV": 0.02, "onset_of_direct_absorption_at_10_per_μm_eV": 1.66, "direct_absorption_at_589_nm_per_μm": 36, "efficiency_of_an_ideal_solar_cell_0.5_μm_thick_by_direct_absorption_percent": 32.1}, "ground_state": {"method": "r²SCAN", "program": "dft", "energy_above_hull_meV_per_atom": 48, "magnetic_order": "none"}, "notes_on_the_results": {"notes": ["Every transition is moved up by 0.55 eV, which makes the least direct gap 1.44 eV, as in HSE06. That is also its band gap.", "The transition across r²SCAN's least direct gap, at X, is weak: its Kane energy 2|p|²/m is 0.31 eV, as a mean over polarisations. That is summed over the 2 transitions within about 0.03 eV of the lowest. The first transition at that point whose mean Kane energy is 1 eV or more lies 1.86 eV higher.", "Up to 8 eV, the mean ε₂, smoothed, has peaks of 14 at 2.3 eV, 11 at 4.4 eV, 7.8 at 5.3 eV and 7.2 at 6.5 eV.", "Light of 589 nm lies above the direct gap, so the index there is the real part of a complex one, which we haven't tested and which can change fast with the wavelength. The index doesn't rise from 656 nm to 486, where it is 4.84 and 3.11, so it has no Abbe number.", "Sunlight (AM1.5G) offers 31.3 mA/cm² above the band gap of 1.44 eV, of which a film 500 nm thick on a mirror, with no reflection at its front, absorbs 30.6. With only the radiative loss of a perfect absorber with that gap, a film's efficiency would be 32.1%.", "If this gap lies between the filled and the empty d levels of Co, HSE06 may overstate it, since in pyrite it sets such levels over 1 eV farther apart than GW does (Zhang and Jiang, 2021, Front. Chem. 9, 747972). The onsets would then be too high, and the index too low.", "The remaining notes are on the crystal's structure and ground state.", "At its size, the gap in r²SCAN is typically 20 to 40% too narrow, by our tests, and can be under half the real one."]}, "run_times": {"this_property": ["HSE06 single point with band energies (13 atoms, 4×4×4 k-mesh, bands at 1 k-point): 32 s on 16 vCPUs (AMD EPYC).", "r²SCAN single point with independent-particle optics, 2 runs (13 atoms, 5×5×5 k-mesh): 13 s (1 k-point for the optics, 39 empty bands) and 88 s (67 empty bands) on 4 vCPUs (AMD EPYC).", "Together these used 15 vCPU-minutes."]}}